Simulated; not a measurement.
{"formula": "SrMg3Zn", "space_group": "P2_1/m", "property": "orbital make-up of the electronic states", "method": {"name": "r²SCAN, with Löwdin's projections of the states", "program": "our DFT code", "known_error": "In our tests on 61 crystals, our DFT code and VASP agreed within 0.05 eV on a centre and 1 point on a share nine times in ten, but another choice of orbitals often changes a share by 10 to 60% of itself, and typically moves a centre by 0.1 eV, or by 0.3 for an early metal's d and 0.7 for a metal's p."}, "notes": ["Our DFT code projects the states on free atoms' orbitals, made orthogonal by Löwdin's method, and our own script averages over energy, so counts and shares are approximate.", "A shell's centre is the mean energy of the middle 80% of its filled states, over all its element's atoms, and its marks are the means around their 10% and 90% points. Its count includes its share of the bonds, so a formally empty shell has one too.", "In our tests against measurement (in arXiv:1505.05245 and arXiv:2007.11150), r²SCAN put the d states of Zn and Cd 1.6 to 3.2 eV too high.", "Energies are from the Fermi level, and states are counted down to −17 eV. A shell may have gaps between its marks, so its centre is a mean and needn't be a level. Weight in a distant band can pull a mark far out, and the centre too.", "Densities of states are of both spins, and are converged to about 5%, except beside narrow peaks and in dips. Those at the Fermi level are averaged over about 0.1 eV, so beside a steep edge they take in its tail.", "The empty d shell of Sr is projected on for the shares, and not for the counts.", "The d shell of Sr is wide enough to take in part of the neighbours' states, so its weight at the Fermi level can be too high."], "caution": "Some of these results are doubtful; see the notes after them.", "values": {"filled_shells": {"Zn 3d": {"electrons_per_atom": 10.0, "centre_eV": -7.36, "lower_mark_eV": -7.4, "upper_mark_eV": -7.3}}, "states_at_the_fermi_level_per_eV_per_atom": 0.49, "mean_states_per_eV_per_atom_in_ranges_from_the_fermi_level": {"−1.5 to 0 eV": 0.48, "−0.3 to 0 eV": 0.53, "0 to 0.3 eV": 0.46, "0 to 1.5 eV": 0.5}, "shares_at_the_fermi_level_percent": {"Sr 4d": 32, "the rest": 68}, "states_at_the_fermi_level_per_eV_per_atom_of_its_element": {"Sr 4d": 0.78, "Zn 3d": 0.005}}, "structure": {"cell": {"a": 6.059, "b": 6.112, "c": 7.583, "beta": 113.09}, "sites": [["Sr", "2e", 0.2033, 0.25, 0.1348], ["Mg", "2e", 0.6626, 0.25, 0.6137], ["Mg", "4f", 0.2217, 0.0061, 0.6925], ["Zn", "2e", 0.616, 0.25, 0.9636]], "relaxed_in": "r²SCAN", "starting_structure": "a calculated one from the Alexandria database"}, "ground_state": {"method": "r²SCAN", "program": "our DFT code", "energy_above_hull_meV_per_atom": 44, "magnetic_order": "none"}, "notes_on_the_results": {"notes": ["Within 1.5 eV of the Fermi level the density of states, per eV and atom and averaged over about 0.1 eV, is highest (0.65) at +1.30 eV. Within 1.5 eV of the Fermi level it is lowest (0.37) at −1.15 eV.", "The rest of the states lies in shells that aren't named, such as most elements' outer s, or in no orbital, as between the atoms. At the Fermi level it is so large that the named shells are a poor description. Most metals' empty p shells aren't projected on, so their neighbours' counts and shares take in part of that weight."]}, "run_times": {"this_property": ["Our DFT code, r²SCAN single point with density of states, 2 runs (10 atoms, 210 k-points, 1,320-point k-mesh for the density of states): 34 to 41 s each on 16 vCPUs (AMD EPYC).", "Of these, the runs added for the analysis of the shells (methods run: r²SCAN) used 9.1 vCPU-minutes.", "Of these, the runs added for the analysis of the Fermi level (methods run: r²SCAN) used 11 vCPU-minutes.", "A calculation may also rest on runs that weren't added for it."]}}